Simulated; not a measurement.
{"formula": "YMg5Ir", "space_group": "Cmcm", "property": "relaxed structure and formation energy", "method": {"name": "r²SCAN", "program": "dft", "known_error": "On alloys and other crystals with few anions or none in our tests, it missed measured formation enthalpies by 0.05 eV per atom and volumes by 1.5% on average. Its competing phases and elements may have used any of our builds. Put on one zero, their energies agreed within 0.13 meV per atom in nine of ten, but about one magnetic run in fifty ended in another state."}, "notes": ["A learned potential took the relaxation's first steps, and DFT finished it. No distortion of lower symmetry was looked for, except any that an order of spins or orbitals brings, so the crystal may be unstable against one.", "The values with spin–orbit coupling rest on a further run, with no atom moved. All the others leave it out.", "The hull is built from a list of measured and predicted phases of these elements, in the same method. Most of those were relaxed by a learned potential and then loosely by DFT, which in a few left the potential's cell as it was.", "In our tests the cohesive energies of 22 transition metals missed by 0.4 eV per atom on average, and a compound carries its elements' errors in proportion.", "The states at the Fermi level are averaged over about 0.1 eV.", "A label such as Mg1 counts that element's sites, in the structure's order.", "The formation energy is relative to hcp Y (ferromagnetic in r²SCAN, unlike the real metal; the moments lower that metal by about 40 meV per Y atom), hcp Mg and fcc Ir.", "Our list of phases has no other structure of this formula, so none was compared."], "values": {"formation_energy_eV_per_atom": -0.305, "energy_above_hull_meV_per_atom": 3, "cohesive_energy_eV_per_atom": 3.13, "band_gap_eV": 0.0, "states_at_fermi_level_per_eV_per_atom": 0.37, "unenhanced_sommerfeld_coefficient_mJ_per_K2_per_mol_of_atoms": 0.87, "density_g_per_cm3": 4.39, "volume_Å3_per_atom": 21.74, "magnetic_order": "none", "formation_energy_with_spin_orbit_eV_per_atom": -0.298, "band_gap_with_spin_orbit_eV": 0.0, "states_at_fermi_level_with_spin_orbit_per_eV_per_atom": 0.37, "dimensions_of_bonding": 3, "is_polar": false, "nearest_neighbours_Å": {"Mg–Ir": 2.72, "Y–Ir": 2.93, "Mg–Mg": 3.02}, "neighbours": {"Y": "3 Ir (2 at 2.93 and 1 at 2.99 Å) and 12 Mg at 3.23 to 3.73 Å", "Mg1": "10 Mg (4 at 3.13, 4 at 3.14 and 2 at 3.16 Å) and 2 Y at 3.73 Å", "Mg2": "1 Ir at 2.72 Å, 9 Mg at 3.04 to 3.28 Å and 2 Y at 3.40 Å [cuboctahedron]", "Mg3": "2 Ir at 2.75 Å (102° apart), 7 Mg at 3.02 to 3.28 Å and 3 Y (1 at 3.23 and 2 at 3.39 Å)", "Ir": "6 Mg (2 at 2.72 and 4 at 2.75 Å) and 3 Y (2 at 2.93 and 1 at 2.99 Å)"}, "lowest_mixture_of_other_formulas": [{"formula": "Mg29Ir4", "space_group": "F-43m", "share_of_atoms": 0.443, "formation_energy_eV_per_atom": -0.203, "structure_is_from": "the Materials Project"}, {"formula": "Y6Mg23Ir", "space_group": "Fm-3m", "share_of_atoms": 0.322, "formation_energy_eV_per_atom": -0.154, "structure_is_by_analogy": true}, {"formula": "YMgIr", "space_group": "Pnma", "share_of_atoms": 0.235, "formation_energy_eV_per_atom": -0.714, "structure_is_from": "OQMD"}], "energy_above_that_mixture_meV_per_atom": 3}, "structure": {"cell": {"a": 4.268, "b": 10.018, "c": 14.235}, "sites": [["Y", "4c", 0, 0.112, 0.25], ["Mg", "4a", 0, 0, 0], ["Mg", "8f", 0, 0.2963, 0.5755], ["Mg", "8f", 0, 0.3967, 0.1439], ["Ir", "4c", 0, 0.813, 0.25]], "relaxed_in": "r²SCAN", "before_relaxation": {"source": "a guess, made by putting other elements into another crystal's structure, and relaxing or resizing it with learned potentials", "space_group": "Cmcm", "cell": {"a": 4.193, "b": 10.013, "c": 14.435}, "sites": [["Y", "4c", 0, 0.114, 0.25], ["Mg", "4a", 0, 0, 0], ["Mg", "8f", 0, 0.2962, 0.5749], ["Mg", "8f", 0, 0.3994, 0.1427], ["Ir", "4c", 0, 0.8127, 0.25]]}}, "notes_on_the_results": {"notes": ["The relaxed crystal is itself among the listed phases, one built by analogy with a form of NdMg₅Ni.", "No moments survive from a start with parallel spins."]}, "run_times": {"relaxation_and_ground_state": ["The learned potential PET-MAD, first guess at the structure, which DFT may not use (14 atoms): 10 s on 4 vCPUs (AMD EPYC).", "r²SCAN single point, 2 runs (14 atoms): 16 s (120 k-points, light settings) and 17 s (40 k-points, spin-polarised) on 4 vCPUs (AMD EPYC).", "r²SCAN single point, 2 runs (14 atoms): 11 s (324 k-points) and 11 s (120 k-points, spin-polarised, light settings) on 16 vCPUs (AMD EPYC).", "r²SCAN relaxation, 2 runs (14 atoms, 5 steps): 19 s (324 k-points) and 23 s (180 k-points) on 16 vCPUs.", "r²SCAN single point with band energies (14 atoms, 160 k-points, bands at 147 k-points): 11 s on 16 vCPUs (AMD EPYC).", "r²SCAN single point with density of states (14 atoms, 54 k-points, 432-point k-mesh for the density of states): 10 s on 16 vCPUs (AMD EPYC).", "r²SCAN+SOC single point with density of states (14 atoms, 54 k-points, 432-point k-mesh for the density of states): 21 s on 16 vCPUs (AMD EPYC).", "Together these used 31 vCPU-minutes."]}}